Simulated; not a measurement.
{"formula": "LiTaO3", "space_group": "R3c", "property": "a dopant's or impurity's charge states, levels and formation energy", "of": {"defect": "Ni on Li's site"}, "series": ["Guests on Li's site in LiTaO3 (R3c)", "Ni on Li's site in different crystals"], "results": {"r²SCAN": {"method": {"name": "r²SCAN supercell at one k-point, searched from several starting structures in PBEsol, corrected for its size, and set against HSE06's band edges, with the energies of the states that are stable or nearly so from a larger supercell of 190 atoms", "program": "VASP 6.6.1 for the supercells and the alignment of the band edges, and our DFT code for the host's permittivities, gap in HSE06 and competing phases, with our own scripts for the search, the relaxations and the size correction", "known_error": "As it's run here, against 45 measured levels of 3d metals on a site (19 in Si or Ge), this method was 0.21 eV off on average, or 17% of the gap (101% at worst), and mostly too high, where guessing mid-gap is 24% off. Any that it didn't find in the gap (8) count as at its edge. That missed our pass mark, since it often mistook the change from one guest to another. As it's run here, 30 levels of 3d metals were 0.19 eV from measured ones on average, or 22% of their mean depth, and mostly too high. Any that it didn't find in the gap (1) count as at its edge. The tests of the method as it's run here weren't blind: the calculation, and our rules for which values count, were refined after results on those cases had been seen, though nothing was fitted to them. With earlier builds and no larger supercell, a blind test passed our mark on 28 levels of Ti to Cu, nearly all in tetrahedral semiconductors, whose depths were 0.18 eV from measured ones on average (21% of the mean depth), though both in gaps of over 3.5 eV were 0.8 eV too high. Formation energies were checked only for 8 interstitial 3d metals in Si, and were 0.43 eV (16%) from measured ones on average, and mostly too low.", "formation_energies": "They are VASP's, all lowered by 0.11 eV, which is our DFT code's difference from it on single points at a charge of +1, each with its own elements. That is because VASP's PAW files here are lighter. At a charge of −1 the shifted energy still lies about 0.13 eV below our DFT code's."}, "values": {"host_band_gap_in_HSE06_eV": 5.44, "stable_charges": [3, 2, 1, -1], "further_charges_may_be_stable": true, "transition_levels": [{"charges": "+3/+2", "above_valence_band_eV": 1.64, "below_conduction_band_eV": 3.8}, {"charges": "+2/+1", "above_valence_band_eV": 1.66, "below_conduction_band_eV": 3.78}, {"charges": "+1/-1", "above_valence_band_eV": 4.69, "below_conduction_band_eV": 0.74}], "formation_energy_with_fermi_level_at_valence_band_top_eV": {"+3": -6.61, "+2": -4.97, "+1": -3.31, "0": 1.39, "-1": 6.07}, "formation_energy_with_fermi_level_in_mid_gap_eV": -0.6, "growth_for_these_energies": {"favours_the_defect": "most", "chemical_potentials_from_elements_at_0_K_eV": {"Ni": 0.0, "Li": -2.57}, "in_equilibrium_with": ["elemental Ni", "solid NiTa₂O₆ from the Materials Project"]}, "unpaired_electrons": {"+3": 0, "+2": 1, "+1": 2, "-1": 0}}, "bader_charges": {"method": "Bader's partition of r²SCAN's density in our DFT code, on VASP's structures and spins, in units of e. They are usually much smaller than formal charges.", "by_the_cell's_charge": {"+3": {"guest": 1.57, "atom_that_it_replaces": 0.91, "nearest_neighbours": [{"element": "O", "count": 6, "mean_charge": -1.17, "in_the_perfect_crystal": -1.32}]}, "+2": {"guest": 1.46, "atom_that_it_replaces": 0.91, "nearest_neighbours": [{"element": "O", "count": 6, "mean_charge": -1.24, "in_the_perfect_crystal": -1.32}]}, "+1": {"guest": 1.31, "atom_that_it_replaces": 0.91, "nearest_neighbours": [{"element": "O", "count": 6, "mean_charge": -1.3, "in_the_perfect_crystal": -1.32}]}, "−1": {"guest": 0.49, "atom_that_it_replaces": 0.91, "nearest_neighbours": [{"element": "O", "count": 2, "mean_charge": -1.28, "in_the_perfect_crystal": -1.32}]}}}, "second_code": {"method": "Our DFT code repeated the stable states in r²SCAN as single points on VASP's structures and spins, with its own PAW files and its own energies of the elements. It then searched each for a lower electronic state, with the spin free and the atoms held. The structures, the band edges, any change in a larger supercell and any hydrogen-like estimate are taken from the first calculation, so those aren't checked.", "levels_above_valence_band": {"(+3/+2)": {"VASP_eV": 1.64, "dft_eV": 1.67, "difference_as_percent_of_the_gap": 0.6}, "(+2/+1)": {"VASP_eV": 1.66, "dft_eV": 1.68, "difference_as_percent_of_the_gap": 0.5}, "(+1/−1)": {"VASP_eV": 4.69, "dft_eV": 4.76, "difference_as_percent_of_the_gap": 1.2}}, "formation_energy_from_the_elements_in_mid_gap": {"VASP_eV": 2.09, "dft_eV": 1.97, "difference_as_percent": -5.4}, "search_by_charge": {"+3": "It found no state more than 0.05 eV lower.", "+2": "It found no state more than 0.05 eV lower.", "+1": "It found no state more than 0.05 eV lower.", "−1": "It found no state more than 0.05 eV lower."}}, "g0w0": {"method": "Our DFT code ran G₀W₀ from r²SCAN, without spin–orbit coupling, on the host's own cell, with a k-mesh of 3×3×3, and on the defect's closed shells, with the supercell's 80 sites and one k-point. A closed shell's quasiparticle gives the level with the atoms held, and our own code corrects that for the cell's size, taking its charge as a point. VASP's energy of the relaxation that follows is added where an electron leaves, and subtracted where one arrives. A level that takes several electrons at once is the mean of its steps. These levels weren't converged in the cell's size or checked against measurements, and a d or f level can depend strongly on the functional from which G₀W₀ starts.", "host's_gap_eV": 5.8, "levels": {"(+3/+2)": {"r²SCAN's_level_as_percent_of_HSE06's_gap": 30, "G₀W₀'s_level_above_its_valence_band_eV": 1.69, "as_percent_of_its_gap": 29, "steps": [{"from_charge": 3, "to_charge": 2, "G₀W₀'s_level_with_the_atoms_held_eV": 2.7, "r²SCAN's_relaxation_energy_eV": 1.07, "change_in_a_larger_supercell_eV": 0.07}]}}}}, "HSE06": {"method": {"name": "HSE06 supercell at one k-point, with the atoms relaxed from where r²SCAN left them after a search in PBEsol, and also from where the other hybrid did, and corrected for its size, with r²SCAN's changes of energy in a larger supercell of 190 atoms", "program": "Our DFT code, after the semilocal runs in VASP 6.6.1, with our own scripts for the search, the relaxations and the size correction", "known_error": "As it's run here, against 45 measured levels of 3d metals on a site (19 in Si or Ge), this method was 0.18 eV off on average, or 16% of the gap (101% at worst), where guessing mid-gap is 24% off. Any that it didn't find in the gap (7) count as at its edge. That missed our pass mark, since it often mistook the change from one guest to another. As it's run here, 30 levels of 3d metals were 0.18 eV from measured ones on average, or 21% of their mean depth. Any that it didn't find in the gap (5) count as at its edge. The tests of the method as it's run here weren't blind: the calculation, and our rules for which values count, were refined after results on those cases had been seen, though nothing was fitted to them."}, "values": {"host_band_gap_eV": 5.43, "stable_charges": [3, 2, 1, 0, -1], "further_charges_may_be_stable": true, "transition_levels": [{"charges": "+3/+2", "above_valence_band_eV": 1.17, "below_conduction_band_eV": 4.26}, {"charges": "+2/+1", "above_valence_band_eV": 1.23, "below_conduction_band_eV": 4.2}, {"charges": "+1/0", "above_valence_band_eV": 4.88, "below_conduction_band_eV": 0.55}, {"charges": "0/-1", "above_valence_band_eV": 5.26, "below_conduction_band_eV": 0.16}], "capture_of_a_carrier": {"charge_before": 2, "captures": "electron", "zero_phonon_line_eV": 4.2, "relaxation_energy_eV": 1.42, "mean_phonon_energy_meV": 71, "huang_rhys_factor": 19.9, "classical_barrier_to_nonradiative_capture_eV": 1.35, "emission_peak_if_radiative_eV": 2.77, "emission_width_at_300_K_eV": 0.8}}}, "DD-RSH-CAM": {"method": {"name": "DD-RSH-CAM supercell at one k-point, with the atoms relaxed from where r²SCAN left them after a search in PBEsol, and also from where the other hybrid did, and corrected for its size, with r²SCAN's changes of energy in a larger supercell of 190 atoms", "program": "Our DFT code, after the semilocal runs in VASP 6.6.1, with our own scripts for the search, the relaxations and the size correction", "known_error": "As it's run here, against 42 measured levels of 3d metals on a site (19 in Si or Ge), this method was 0.23 eV off on average, or 19% of the gap (89% at worst), where guessing mid-gap is 24% off. Any that it didn't find in the gap (7) count as at its edge. That missed our pass mark, since it often mistook the change from one guest to another. It gave no value for 3 more. As it's run here, 27 levels of 3d metals were 0.44 eV from measured ones on average, or 51% of their mean depth. We count that as a miss. Any that it didn't find in the gap (7) count as at its edge. It gave no value for 3 more, which may be the harder ones. The tests of the method as it's run here weren't blind: the calculation, and our rules for which values count, were refined after results on those cases had been seen, though nothing was fitted to them."}, "values": {"host_band_gap_eV": 6.54, "stable_charges": null, "transition_levels": [{"charges": "+3/+2", "above_valence_band_eV": 1.01, "below_conduction_band_eV": 5.54}, {"charges": "+2/+1", "above_valence_band_eV": 1.61, "below_conduction_band_eV": 4.93}, {"charges": "+1/-1", "above_valence_band_eV": null, "below_conduction_band_eV": null}], "capture_of_a_carrier": {"charge_before": 2, "captures": "electron", "zero_phonon_line_eV": 4.93, "relaxation_energy_eV": 1.14, "mean_phonon_energy_meV": 76, "huang_rhys_factor": 15.0, "classical_barrier_to_nonradiative_capture_eV": 3.15, "emission_peak_if_radiative_eV": 3.79, "emission_width_at_300_K_eV": 0.73}}}}, "formation_energy_from_the_elements_in_mid_gap": {"about": "The guest comes from its element at 0 K, and any atom that it replaces returns to its own, so no compound limits their chemical potentials. The Fermi level is in the middle of HSE06's gap, and each method has its own lowest charge there. The elements have r²SCAN's structures and magnetic orders in each method, but for weak moments and moves worth under 0.05 eV, and any change that r²SCAN found in a larger supercell is added in each. Unless it's noted otherwise, the r²SCAN and rev-vdW-DF2 values are VASP's, shifted by our DFT code's difference from it on single points in r²SCAN. The HSE06 value comes from the same code and supercells as its levels, with no dispersion forces. The rev-vdW-DF2 value comes from single points in VASP on r²SCAN's structures and spins, at each charge within 0.5 eV of the lowest in r²SCAN. HSE06's and rev-vdW-DF2's formation energies haven't been checked against measurements. HSE06's value rests on elemental Ni, and a hybrid is poorly suited to a magnetic metal.", "r²SCAN": {"program": "VASP, shifted towards our DFT code", "charge": 1, "energy_eV": 1.97}, "HSE06": {"program": "our DFT code", "charge": 1, "energy_eV": 1.14, "by_charge_with_fermi_level_at_valence_band_top_eV": {"+3": -3.97, "+2": -2.8, "+1": -1.57, "0": 3.31, "−1": 8.57}}, "rev-vdW-DF2": {"program": "VASP, shifted towards our DFT code", "charge": 1, "energy_eV": 2.87}, "agreement": {"on_the_sign": "they agree", "spread_eV": 1.73, "spread_as_percent_of_the_mean_size": 87}}, "explaining_quantities": {"about": "These are for the first supercell, and the charges that came out stable, except those whose energy is only an estimate. Each functional relaxes from the last one's structure, and stops once it's predicted to gain under 8 meV more (16 in r²SCAN, after its first step), so distances may be a few hundredths of an Å off its own minimum, or still the last one's. One k-point can split bonds that should be equal, by as much as 6% for a soft centre in a narrow gap, and so a splitting of that size doesn't show a real distortion. A guest's move off its site may be false too. Orbitals are Kohn–Sham ones at the supercell's one k-point, which misses the band edges, and count from that functional's own valence-band top with no correction for the cell's charge, so they aren't transition levels. The nearest atoms needn't all be bonded.", "host_band_edges_on_r²SCAN's_structure_with_the_mean_potentials_aligned": {"r²SCAN": {"valence_band_top_eV": 0.0, "conduction_band_bottom_eV": 4.33}, "HSE06": {"valence_band_top_eV": -0.72, "conduction_band_bottom_eV": 4.71}}, "host_static_permittivity_in_r²SCAN_principal_values": [34.2, 39.5, 39.5], "r²SCAN": {"moments_and_shares": "within VASP's atomic spheres", "nearest_atoms_of_the_replaced_atom_Å": {"O": [2.03, 2.03, 2.03, 2.27, 2.28, 2.28]}, "by_charge": {"+3": {"nearest_atoms_Å": {"O": [1.88, 1.88, 1.88, 1.93, 1.93, 1.94]}, "guest_off_its_site_Å": 0.33, "largest_move_of_a_host_atom_Å": 0.24, "the_cell's_moment_μB": 0, "highest_filled_orbital": {"eV": -0.06, "percent_on_the_guest": 1}, "lowest_empty_orbital": {"eV": 1.59, "percent_on_the_guest": 55}}, "+2": {"nearest_atoms_Å": {"O": [1.91, 1.92, 1.94, 1.95, 2.08, 2.1]}, "guest_off_its_site_Å": 0.27, "largest_move_of_a_host_atom_Å": 0.2, "the_cell's_moment_μB": 1, "moment_on_the_guest_μB": 0.89, "highest_filled_orbital": {"eV": 0.71, "percent_on_the_guest": 44}, "lowest_empty_orbital": {"eV": 1.56, "percent_on_the_guest": 53}}, "+1": {"nearest_atoms_Å": {"O": [2.06, 2.06, 2.06, 2.09, 2.09, 2.1]}, "guest_off_its_site_Å": 0.19, "largest_move_of_a_host_atom_Å": 0.08, "the_cell's_moment_μB": 2, "moment_on_the_guest_μB": 1.65, "highest_filled_orbital": {"eV": 0.85, "percent_on_the_guest": 81}, "lowest_empty_orbital": {"eV": 4.04, "percent_on_the_guest": 69}}, "-1": {"nearest_atoms_Å": {"O": [1.85, 1.85, 2.47, 2.62], "Ta": [2.56, 2.64]}, "guest_off_its_site_Å": 0.83, "largest_move_of_a_host_atom_Å": 0.22, "the_cell's_moment_μB": 0, "highest_filled_orbital": {"eV": 3.07, "percent_on_the_guest": 87}, "lowest_empty_orbital": {"eV": 4.45, "percent_on_the_guest": 1}}}}, "HSE06": {"moments_and_shares": "Hirshfeld's and Voronoi's, in our DFT code", "nearest_atoms_of_the_replaced_atom_Å": {"O": [2.04, 2.04, 2.05, 2.28, 2.28, 2.29]}, "by_charge": {"+3": {"nearest_atoms_Å": {"O": [1.85, 1.85, 1.85, 1.92, 1.93, 1.93]}, "guest_off_its_site_Å": 0.36, "largest_move_of_a_host_atom_Å": 0.27, "the_cell's_moment_μB": 0, "highest_filled_orbital": {"eV": -0.07, "percent_on_the_guest": 0}, "lowest_empty_orbital": {"eV": 2.98, "percent_on_the_guest": 50}}, "+2": {"nearest_atoms_Å": {"O": [1.89, 1.9, 1.94, 1.94, 2.08, 2.11]}, "guest_off_its_site_Å": 0.3, "largest_move_of_a_host_atom_Å": 0.22, "the_cell's_moment_μB": 1, "moment_on_the_guest_μB": 0.92, "highest_filled_orbital": {"eV": 0.26, "percent_on_the_guest": 21}, "lowest_empty_orbital": {"eV": 2.86, "percent_on_the_guest": 49}}, "+1": {"nearest_atoms_Å": {"O": [2.06, 2.06, 2.07, 2.1, 2.1, 2.11]}, "guest_off_its_site_Å": 0.2, "largest_move_of_a_host_atom_Å": 0.06, "the_cell's_moment_μB": 2, "moment_on_the_guest_μB": 1.71, "highest_filled_orbital": {"eV": 0.31, "percent_on_the_guest": 22}, "lowest_empty_orbital": {"eV": 5.53, "percent_on_the_guest": 10}}, "0": {"nearest_atoms_Å": {"O": [2.07, 2.11, 2.17, 2.22, 2.24, 2.42]}, "guest_off_its_site_Å": 0.13, "largest_move_of_a_host_atom_Å": 0.24, "the_cell's_moment_μB": 1, "moment_on_the_guest_μB": 0.97, "highest_filled_orbital": {"eV": 3.56, "percent_on_the_guest": 82}, "lowest_empty_orbital": {"eV": 5.62, "percent_on_the_guest": 1}}, "-1": {"nearest_atoms_Å": {"O": [1.84, 1.85, 2.54, 2.66], "Ta": [2.52, 2.63]}, "guest_off_its_site_Å": 0.85, "largest_move_of_a_host_atom_Å": 0.25, "the_cell's_moment_μB": 0, "highest_filled_orbital": {"eV": 3.05, "percent_on_the_guest": 66}, "lowest_empty_orbital": {"eV": 5.59, "percent_on_the_guest": 1}}}}, "DD-RSH-CAM": {"moments_and_shares": "Hirshfeld's and Voronoi's, in our DFT code", "nearest_atoms_of_the_replaced_atom_Å": {"O": [2.06, 2.06, 2.06, 2.28, 2.29, 2.3]}, "by_charge": {"+3": {"is_settled": false, "nearest_atoms_Å": {"O": [2.02, 2.02, 2.03, 2.03, 2.12, 2.34]}, "guest_off_its_site_Å": 0.1, "largest_move_of_a_host_atom_Å": 0.29, "the_cell's_moment_μB": 0, "moment_on_the_guest_μB": 1.78, "highest_filled_orbital": {"eV": -0.06, "percent_on_the_guest": 1}, "lowest_empty_orbital": {"eV": 3.56, "percent_on_the_guest": 4}}, "+2": {"is_settled": false, "nearest_atoms_Å": {"O": [1.96, 1.96, 1.96, 2.03, 2.03, 2.03]}, "guest_off_its_site_Å": 0.21, "largest_move_of_a_host_atom_Å": 0.18, "the_cell's_moment_μB": 3, "moment_on_the_guest_μB": 2.42, "highest_filled_orbital": {"eV": -0.07, "percent_on_the_guest": 0}, "lowest_empty_orbital": {"eV": 5.09, "percent_on_the_guest": 80}}, "+1": {"is_settled": false, "nearest_atoms_Å": {"O": [2.07, 2.07, 2.07, 2.11, 2.11, 2.11]}, "guest_off_its_site_Å": 0.19, "largest_move_of_a_host_atom_Å": 0.06, "the_cell's_moment_μB": 2, "moment_on_the_guest_μB": 1.82, "highest_filled_orbital": {"eV": 0.01, "percent_on_the_guest": 5}, "lowest_empty_orbital": {"eV": 6.72, "percent_on_the_guest": 0}}, "-1": {"is_settled": false, "nearest_atoms_Å": {"O": [2.01, 2.02, 2.07, 2.74, 2.79, 2.84]}, "guest_off_its_site_Å": 0.57, "largest_move_of_a_host_atom_Å": 0.15, "the_cell's_moment_μB": 0, "moment_on_the_guest_μB": -0.96, "highest_filled_orbital": {"eV": 5.21, "percent_on_the_guest": 1}, "lowest_empty_orbital": {"eV": 6.71, "percent_on_the_guest": 0}}}}}, "structure": {"host": {"relaxed_in": "r²SCAN", "relaxed_by": "our DFT code", "cell": {"a": 5.137, "c": 13.801}, "sites": [["Li", "6a", 0, 0, 0], ["Ta", "6a", 0, 0, 0.2171], ["O", "18b", 0.0471, 0.3436, 0.286]], "starting_structure": "a measured one from the Crystallography Open Database"}, "defect_in_r²SCAN": {"supercell_vectors_Å": [[5.137, -8.898, 0.0], [-5.137, -8.898, 0.0], [-5.137, -2.966, -9.201]], "the_16_nearest_atoms_from_the_guest_by_charge_Å": {"+3": [["O", 0.61, -1.32, 1.19], ["O", 0.84, 1.19, 1.19], ["O", -1.45, 0.14, 1.2], ["O", 1.71, -0.01, -0.9], ["O", -0.87, -1.47, -0.9], ["O", -0.84, 1.49, -0.9], ["Ta", 0.0, 0.0, 2.8], ["Ta", 2.68, 1.49, 0.3], ["Ta", -0.05, -3.06, 0.3], ["Ta", -2.63, 1.58, 0.31], ["O", -3.2, 0.1, -1.01], ["O", 1.52, -2.82, -1.01], ["O", 1.68, 2.73, -1.01], ["Li", -0.02, 3.0, 1.89], ["Li", -2.58, -1.51, 1.91], ["Ta", 0.05, 2.97, -1.96]], "+2": [["O", 0.83, 1.19, 1.24], ["O", -1.46, 0.14, 1.24], ["O", 1.74, 0.0, -0.87], ["O", -0.89, -1.51, -0.85], ["O", 0.64, -1.42, 1.38], ["O", -0.96, 1.63, -0.91], ["Ta", 0.0, -0.02, 2.83], ["Ta", -0.01, -3.03, 0.42], ["Ta", 2.65, 1.5, 0.36], ["Ta", -2.63, 1.58, 0.36], ["O", 1.53, -2.81, -0.93], ["O", 1.66, 2.75, -0.95], ["O", -3.22, 0.1, -0.95], ["Ta", -2.59, -1.44, -1.89], ["Ta", 2.55, -1.52, -1.9], ["Ta", 0.01, 2.98, -1.9]], "+1": [["O", 1.87, 0.03, -0.84], ["O", -0.97, 1.61, -0.85], ["O", -0.91, -1.64, -0.84], ["O", 0.9, 1.26, 1.41], ["O", -1.54, 0.15, 1.41], ["O", 0.64, -1.41, 1.41], ["Ta", 0.0, 0.0, 2.87], ["Ta", 2.61, 1.5, 0.48], ["Ta", -2.61, 1.51, 0.48], ["Ta", -0.01, -3.02, 0.48], ["O", -3.21, 0.06, -0.86], ["O", 1.66, 2.75, -0.86], ["O", 1.55, -2.82, -0.86], ["Ta", 0.02, 2.97, -1.82], ["Ta", 2.57, -1.51, -1.82], ["Ta", -2.58, -1.48, -1.82]], "-1": [["O", -1.45, 1.13, -0.13], ["O", 1.76, -0.54, -0.15], ["O", -1.17, -2.18, -0.09], ["Ta", -0.18, 2.33, -1.04], ["O", 0.66, 0.83, 2.4], ["Ta", 2.17, 0.94, 1.19], ["O", 0.44, 1.01, -2.49], ["O", 1.52, 2.39, -0.11], ["O", -1.9, -0.38, 2.31], ["O", 0.41, -1.97, 2.26], ["O", -1.9, -0.73, -2.38], ["Li", 2.39, 0.93, -1.81], ["O", 0.76, -1.89, -2.43], ["Ta", -2.88, 0.9, 1.29], ["Ta", 2.35, -2.12, -1.14], ["Ta", -0.26, -0.56, -3.38]]}}}, "notes": {"on all the methods": ["Charges from +3 to −1 were calculated, in a supercell of 80 atoms whose images lie 10.3 Å apart. There, at one mean-value k-point, away from Γ, VASP relaxed 91 defect structures with PBEsol, and then, with r²SCAN, the best at each charge that the defect held. A relaxation stops, often at its first step in the second functional, once it is predicted to gain under 4 meV more in the first or 8 meV in the second (16 after its first step), and that gain is counted. One that runs out of steps may have up to 50 meV left. The size correction (after Kumagai and Oba) uses a static permittivity of 34 to 39 by axis. Of the structures in PBEsol, 44 began from random distortions, at charges of +3, +2, +1, 0 and −1. Where PBEsol left other forms near the best there, the lowest few were relaxed in r²SCAN too. Last, eleven in PBEsol began from the best structure of a nearby charge. That stage found no clearly lower state that is counted. Since the first supercell's size can decide between close structures, one more of them, at a charge of +3, was relaxed in r²SCAN in a larger one too. For the charge +3 such a structure lies 0.21 eV (4% of HSE06's gap) below the earlier choice there, and 0.11 eV above it in the first supercell. It takes that one's place in both cells. A structure that was replaced didn't go on to the hybrids, in which it could be the lower.", "No charge more positive than +3 was calculated, though it may reach one, so a level may be missing, and the formation energy too high.", "Only the nearest neighbours are listed, so longer bonds may be left out.", "Every value leaves out spin–orbit coupling, which in r²SCAN narrows the host's gap by 0.12 eV (3%).", "The host was relaxed with its symmetry kept. On a coarser k-mesh that both codes took, VASP's gap with the supercell's PAW files differs from our DFT code's in HSE06 by −0.098 eV (−1.8%), and in DD-RSH-CAM by −0.198 eV (−3.0%). The conduction-band bottom is set by our DFT code's gap, so depths below it from VASP's cells would change by as much against VASP's own.", "DD-RSH-CAM's share of exact exchange comes from the electronic permittivity in r²SCAN, and wasn't made self-consistent. Fitted to the screening in the random-phase approximation on r²SCAN's bands, its inverse range is 1.42 Å⁻¹.", "The search can still miss a lower structure. In 91 settled defects of a random sample, twelve further random starting structures at each charge that they held lowered the least energy at some Fermi level by over 0.1 eV in 11, in r²SCAN's first supercell. The median of those falls was 0.4 eV (17% of the gap), and the largest 1.9 eV. Counting unstable charges too, 27 of 424 states fell by over 0.1 eV. This record's values include no such further random structures.", "To scale any error here, 0.1 eV is 1.8% of this crystal's gap in HSE06. The tests and other runs of ours that the methods' notes cite mostly used earlier builds of the programs."], "on r²SCAN": ["Aligned by the mean electrostatic potential, HSE06's valence-band top lies 0.72 eV below r²SCAN's, and its conduction-band bottom 0.38 eV above r²SCAN's, whose gap is 4.33 eV with the supercell's settings. Unless it is said below, a deep level stays put while those edges move, so its depth changes by that edge's shift.", "With r²SCAN, VASP also relaxed the states that are stable or nearly so in a larger supercell, of 190 atoms whose images lie 13.7 Å apart, and corrected them likewise. That changed their energies by −0.10 eV at +3, −0.03 eV at +2, 0.00 eV at +1, −0.02 eV at 0 and −0.01 eV at −1. The results include those changes, while the structures and the relaxation that follows a capture are the first cell's. Any other charge takes the change of the nearest one that was repeated, or of that one's earlier structure where the larger cell chose another. Counting from the valence-band top, and with the structures that the larger cell chose, the first cell alone gave (+3/+2) at 1.57 eV; (+2/+1) at 1.62 eV; (+1/−1) at 4.70 eV.", "The level (+1/−1) takes more than one electron at once, but there the charge 0 lies 0.01 eV higher, so near that a negative U isn't shown.", "At a charge of +1, with two unpaired electrons and 85% of the atoms' spin on one Ni, it has 6 O at 2.06 to 2.10 Å, where Li had 6 O at 2.04 to 2.28 Å. At a charge of +2, with one unpaired electron and 76% of the atoms' spin on one Ni, it has 6 O at 1.91 to 2.10 Å, where Li had 6 O at 2.04 to 2.28 Å, and lies 0.3 Å off the site. At a charge of +3, it has 6 O at 1.88 to 1.94 Å, where Li had 6 O at 2.04 to 2.28 Å, and lies 0.3 Å off the site. At a charge of −1, it has 2 O at 1.85 Å, where Li had 6 O at 2.04 to 2.28 Å (of which 4 O are now 2.47 to 3.03 Å away), and lies 0.8 Å off the site.", "Of that relaxation, 0.37 eV is the correction for the cell's size, mostly for the ions' polarisation beyond it. The motion and its forces are only those within the cell. By the forces that set off that motion, the phonons' mean energy is 69 meV, and so the Huang–Rhys factor is 18. That makes the band 0.69 eV wide at half its height in the cold, and 0.74 eV at 300 K. The two states' parabolas cross 1.3 eV up, which is the classical barrier to capture without light. Any error in HSE06's gap passes into these energies. Stiff modes rule the phonons' mean energy, so the Huang–Rhys factor is a lower bound. This isn't the light of a transition within Ni's own d or f shells, which wasn't calculated. In our tests of an earlier version of this method in GaN, emission peaks were 0.15 to 0.9 eV too low, or 4 to 26% of its gap.", "Where Ni has a partly filled d or f shell, its levels are less sure, since r²SCAN misplaces such a shell.", "O₂ is taken as no richer than at 1000 K and 1 bar, and all else is at 0 K. With the Fermi level less than 3.31 eV above the valence-band top its energy is below zero, so it would form until it had pushed the Fermi level back.", "The charge +2 is stable by only 0.01 eV, which is within this method's error, so it may not be stable at all. In such a compound of Ta, HSE06's gap may be too wide as well as too narrow, and the levels' depths err with it. The edges' error also passes into the formation energies of charged states, and of those with a shallow or localised carrier.", "The chemical potentials rest on energies at 0 K in r²SCAN, by our DFT code, of the elements, the host and any competing phases, each relaxed within its symmetry and searched for lower magnetic states in small cells. Those phases were picked from lists of known and predicted crystals by earlier calculations and learned potentials' estimates, so one may have been missed. Unmeasured cells that seem to be only the host with a little of the guest weren't counted."], "on HSE06": ["Our DFT code then relaxed the perfect cell and nine of the defect's structures in HSE06, on the same lattice. The perfect cell's atoms moved by up to 0.02 Å, which gained 0.08 eV, and the defect's structures were given the same moves beforehand. The valence-band top and the gap of 5.43 eV are HSE06's by our DFT code for the crystal's own cell, whose atoms were relaxed likewise, but on a k-mesh and with its symmetry kept. That narrowed the gap by 0.01 eV.", "At each structure's end our DFT code searched for a lower electronic state, with the net spin free. The atoms were held in that search, so it can miss a state that is lower only once they have moved. For the states that count it found none more than 0.03 eV lower.", "At a charge of +3 the defect was also relaxed from the structure and spin that it has in DD-RSH-CAM, which gave no clearly lower state that it holds tightly. At a charge of +2 the defect was also relaxed from the structure and spin that it has in DD-RSH-CAM, which gave no clearly lower state that it holds tightly. At a charge of −1 the defect was also relaxed from the structure and spin that it has in DD-RSH-CAM, which gave no clearly lower state that it holds tightly.", "With r²SCAN, VASP also relaxed the states that are stable or nearly so in a larger supercell, of 190 atoms whose images lie 13.7 Å apart, and corrected them likewise. That changed their energies by −0.10 eV at +3, −0.03 eV at +2, 0.00 eV at +1, −0.02 eV at 0 and −0.01 eV at −1. HSE06 wasn't run in that cell, and its energies at those charges are given the same changes. Any other charge takes the change of the nearest one that was repeated, or of that one's earlier structure where the larger cell chose another.", "As the Fermi level rises through the gap, the defect's charge goes from +3 to +2, then +1, then 0, then −1. (+3/+2) lies 1.17 eV above the valence-band top and 4.26 eV below the conduction-band bottom. (+2/+1) lies 1.23 eV above the valence-band top and 4.20 eV below the conduction-band bottom. (+1/0) lies 4.88 eV above the valence-band top and 0.55 eV below the conduction-band bottom. (0/−1) lies 5.26 eV above the valence-band top and 0.16 eV below the conduction-band bottom.", "Counting from the valence-band top, the study from r²SCAN's energies, in HSE06's gap of 5.44 eV on r²SCAN's structure, has (+3/+2) at 1.64 eV; (+2/+1) at 1.66 eV; (+1/−1) at 4.69 eV.", "At a charge of +1, with two unpaired electrons and 86% of the atoms' spin on one Ni, it has 6 O at 2.06 to 2.11 Å, where Li had 6 O at 2.05 to 2.29 Å. At a charge of +2, with one unpaired electron and 77% of the atoms' spin on one Ni, it has 6 O at 1.89 to 2.11 Å, where Li had 6 O at 2.05 to 2.29 Å, and lies 0.3 Å off the site. At a charge of 0, with one unpaired electron and 90% of the atoms' spin on one Ni, it has 6 O at 2.07 to 2.42 Å, where Li had 6 O at 2.05 to 2.29 Å. At a charge of +3, it has 6 O at 1.85 to 1.93 Å, where Li had 6 O at 2.05 to 2.29 Å, and lies 0.4 Å off the site. At a charge of −1, it has 2 O at 1.84 Å, where Li had 6 O at 2.05 to 2.29 Å (of which 4 O are now 2.54 to 3.06 Å away), and lies 0.9 Å off the site.", "The defect's own relaxation in HSE06 gained 0.05 eV at +3, 0.04 eV at +2, 0.02 eV at +1, 0.05 eV at 0 and 0.03 eV at −1.", "At a charge of +2 the defect can capture an electron from the conduction-band bottom, which frees 4.20 eV. The atoms then move, by 2.4 amu^½ Å in mass-weighted distance, and give 1.42 eV to phonons, so the emission peaks at 2.77 eV. Of that relaxation, 0.38 eV is the correction for the cell's size, mostly for the ions' polarisation beyond it. The motion and its forces are only those within the cell. By the forces that set off that motion, the phonons' mean energy is 71 meV, and so the Huang–Rhys factor is 20. That makes the band 0.75 eV wide at half its height in the cold, and 0.80 eV at 300 K. The two states' parabolas cross 1.4 eV up, which is the classical barrier to capture without light. Any error in HSE06's gap passes into these energies. Stiff modes rule the phonons' mean energy, so the Huang–Rhys factor is a lower bound. This isn't the light of a transition within Ni's own d or f shells, which wasn't calculated. This hybrid's light, as it's calculated here, wasn't checked against measurement.", "Where Ni has a partly filled d or f shell, its levels are less sure, since its starting structures and spins come from semilocal functionals, and a hybrid too can misplace such a shell.", "The charge +2 is stable by only 0.03 eV, which is within this method's error, so it may not be stable at all. In such a compound of Ta, HSE06's gap may be too wide as well as too narrow, and the levels' depths err with it."], "on DD-RSH-CAM": ["Our DFT code then relaxed the perfect cell and nine of the defect's structures in DD-RSH-CAM, on the same lattice. The perfect cell's atoms moved by up to 0.04 Å, which gained 0.30 eV, and the defect's structures were given the same moves beforehand. The valence-band top and the gap of 6.54 eV are DD-RSH-CAM's by our DFT code for the crystal's own cell, whose atoms were relaxed likewise, but on a k-mesh and with its symmetry kept. That narrowed the gap by 0.01 eV. DD-RSH-CAM's share of exact exchange falls from 100% at short range to 22% at long range, which is the inverse of the crystal's electronic permittivity, and is half way between at 0.3 Å. Where a band edge is made of d levels whose shell isn't full, DD-RSH-CAM's gap can be far too wide: by 1 to 3 eV in the monoxides from MnO to NiO (Liu et al., 2020, J. Phys.: Condens. Matter 32, 015502). In our tests it is 0.7 eV too wide in TiO₂, whose shell is empty, and in LiCoO₂, whose cobalt has no moment, it is 6.5 eV where HSE06 gives 4.2.", "At each structure's end our DFT code searched for a lower electronic state, with the net spin free. The atoms were held in that search, so it can miss a state that is lower only once they have moved. At a charge of +3 the state that counts is that search's, with opposed moments and no net spin, and lies 0.86 eV below the state with no net spin from which the search began, which is part of its gain on relaxing. At a charge of +2 the state that counts is that search's, with three unpaired electrons, and lies 0.58 eV below the state with one unpaired electron from which the search began, which is part of its gain on relaxing. At a charge of −1 the state that counts is that search's, with opposed moments and no net spin, and lies 1.04 eV below the state with no net spin from which the search began, which is part of its gain on relaxing.", "At a charge of +3 the defect was also relaxed from the structure and spin that it has in HSE06, which gave no clearly lower state that it holds tightly. At a charge of +2 the defect was also relaxed from the structure and spin that it has in HSE06, which gave no clearly lower state that it holds tightly. At a charge of −1 the defect was also relaxed from the structure and spin that it has in HSE06, which gave no clearly lower state that it holds tightly.", "With r²SCAN, VASP also relaxed the states that are stable or nearly so in a larger supercell, of 190 atoms whose images lie 13.7 Å apart, and corrected them likewise. That changed their energies by −0.10 eV at +3, −0.03 eV at +2, 0.00 eV at +1, −0.02 eV at 0 and −0.01 eV at −1. DD-RSH-CAM wasn't run in that cell, and its energies at those charges are given the same changes. Any other charge takes the change of the nearest one that was repeated, or of that one's earlier structure where the larger cell chose another.", "As the Fermi level rises through the gap, the defect's charge seems to go from +3 to +2, then +1, then −1. (+3/+2) lies 1.01 eV above the valence-band top and 5.54 eV below the conduction-band bottom. (+2/+1) lies 1.61 eV above the valence-band top and 4.93 eV below the conduction-band bottom. (+1/−1) isn't settled: at a charge of 0, a further electron may well be held like the one before it, but this method can't show by how much. Whatever that state's energy, the charges +1 and −1 cross 6.50 eV above the valence-band top and 0.05 eV below the conduction-band bottom, so the donor level is at least that deep. The charge of −1 may not be stable at all, since the state at a charge of 0 may lie lower.", "Counting from the valence-band top, the study from r²SCAN's energies, in HSE06's gap of 5.4 eV, has (+3/+2) at 1.64 eV; (+2/+1) at 1.66 eV; (+1/−1) at 4.69 eV.", "At a charge of +1, with two unpaired electrons and 91% of the atoms' spin on one Ni, it has 6 O at 2.07 to 2.11 Å, where Li had 6 O at 2.06 to 2.29 Å. At a charge of +2, with three unpaired electrons and 80% of the atoms' spin on one Ni, it has 6 O at 1.96 to 2.03 Å, where Li had 6 O at 2.06 to 2.29 Å. At a charge of +3, it has 6 O at 2.02 to 2.34 Å, where Li had 6 O at 2.06 to 2.29 Å. At a charge of −1, it has 3 O at 2.01 to 2.07 Å, where Li had 6 O at 2.06 to 2.29 Å (of which 3 O are now 2.74 to 2.85 Å away), and lies 0.6 Å off the site.", "The defect's own relaxation in DD-RSH-CAM gained 1.04 eV at +3, 0.62 eV at +2, 0.02 eV at +1, 0.10 eV at 0 and 1.18 eV at −1.", "At a charge of +2 the defect can capture an electron from the conduction-band bottom, which frees 4.93 eV. The atoms then move, by 1.6 amu^½ Å in mass-weighted distance, and give 1.14 eV to phonons, so the emission peaks at 3.79 eV. Of that relaxation, 0.43 eV is the correction for the cell's size, mostly for the ions' polarisation beyond it. The motion and its forces are only those within the cell. By the forces that set off that motion, the phonons' mean energy is 76 meV, and so the Huang–Rhys factor is 15. That makes the band 0.69 eV wide at half its height in the cold, and 0.73 eV at 300 K. The two states' parabolas cross 3.1 eV up, which is the classical barrier to capture without light. Any error in DD-RSH-CAM's gap passes into these energies. Stiff modes rule the phonons' mean energy, so the Huang–Rhys factor is a lower bound. This isn't the light of a transition within Ni's own d or f shells, which wasn't calculated. This hybrid's light, as it's calculated here, wasn't checked against measurement.", "Where Ni has a partly filled d or f shell, its levels are less sure, since its starting structures and spins come from semilocal functionals, and a hybrid too can misplace such a shell.", "These further numbers aren't settled. By DD-RSH-CAM's own states, at +3, +2, +1, 0 and −1, (+1/0) lies 0.25 eV inside the conduction band.", "The search can miss holes that are trapped on separate anions, and the hybrid was given a further start for them only where its notes say so, on one choice of atoms. So a state with several holes may lie lower than any here, by some tenths of an eV or more, which would move or add levels on the valence band's side."]}, "run_times": ["HSE06 single point, with a search for lower states, in our DFT code, 2 runs (80 atoms): 482 to 552 s each on 8 vCPUs (AMD EPYC).", "HSE06 relaxation, with a search for lower states, in our DFT code, 10 runs (80 atoms): 239 to 3,465 s each on 8 vCPUs (AMD EPYC, Intel Xeon).", "HSE06 band edges of the host in our DFT code (10 atoms): 16 s on 16 vCPUs (AMD EPYC).", "HSE06 relaxation of the host's own cell in our DFT code (10 atoms): 72 s on 8 vCPUs (Intel Xeon).", "HSE06 band edges of the host in our DFT code (10 atoms): 183 s on 8 vCPUs (Intel Xeon).", "DD-RSH-CAM single point, with a search for lower states, in our DFT code, 2 runs (80 atoms): 613 to 1,301 s each on 8 vCPUs (AMD EPYC, Intel Xeon).", "DD-RSH-CAM relaxation, with a search for lower states, in our DFT code, 10 runs (80 atoms): 610 to 29,412 s each on 8 vCPUs (AMD EPYC, Intel Xeon).", "DD-RSH-CAM band edges of the host in our DFT code (10 atoms): 32 s on 16 vCPUs (AMD EPYC).", "DD-RSH-CAM relaxation of the host's own cell in our DFT code (10 atoms): 115 s on 8 vCPUs (AMD EPYC).", "DD-RSH-CAM band edges of the host in our DFT code (10 atoms): 120 s on 8 vCPUs (AMD EPYC).", "HSE06 single point of a reference in our DFT code, 2 runs (1 atoms): 10 to 104 s each on 8 vCPUs (AMD EPYC).", "r²SCAN single point, with a search for lower states, in our DFT code, 5 runs (80 atoms): 76 to 140 s each on 8 vCPUs (AMD EPYC, Intel Xeon).", "r²SCAN single point of a reference in our DFT code, 2 runs (1 atoms): 3 to 5 s each on 8 vCPUs (AMD EPYC).", "G₀W₀ of the host in our DFT code (10 atoms): 7 s on 16 vCPUs (AMD EPYC).", "G₀W₀ of a doped supercell in our DFT code (80 atoms): 226 s on 16 vCPUs (Intel Xeon)."]}